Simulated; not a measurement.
{"formula": "SnO2", "space_group": "P4_2/mnm", "property": "sound speeds, the Debye temperature, and rough estimates of the thermal conductivity", "method": {"name": "Christoffel's equation for sound, starting from the crystal as relaxed in optB88-vdW", "program": "VASP 6.6.1", "run_in": "optB88-vdW", "by_quantity": ["Debye temperature, longitudinal speed of sound, transverse speed of sound: optB88-vdW, from the elastic constants"], "in_general": "The elastic constants, from strained cells in the ground state's own method, give the speeds and the Debye temperature. Cahill's model gives the conductivity of a glass, and Slack's formula a rough one for the crystal, with no scattering calculated and the anharmonicity guessed from Poisson's ratio. In our test on 51 measured crystals, with r²SCAN's elastic constants, Slack's was typically off by a factor of 2.6, either way. The ground state's own program gives the stresses. Our own scripts fit the elastic constants to them, and apply the published formulas."}, "structure": {"cell": {"a": 4.801, "c": 3.239}, "sites": [["Sn", "2a", 0, 0, 0], ["O", "4f", 0.3062, 0.3062, 0]], "relaxed_in": "optB88-vdW", "starting_structure": "a measured one from the Crystallography Open Database"}, "values": {"longitudinal_sound_speed_of_a_polycrystal_in_km/s": 6.63, "shear_sound_speed_of_a_polycrystal_in_km/s": 3.56, "Debye_mean_of_the_sound_speeds_in_km/s": 3.87, "highest_sound_speed_in_any_direction_in_km/s": 7.56, "lowest_sound_speed_in_any_direction_in_km/s": 2.17, "acoustic_impedance_of_a_polycrystal_in_MRayl": 44.4, "Debye_temperature_from_the_elastic_constants_in_K": 497, "least_lattice_thermal_conductivity_at_300_K_by_Cahill's_model_in_W/(m_K)": 1.18, "lattice_thermal_conductivity_at_300_K_by_Slack's_formula_in_W/(m_K)": 14.6}, "notes_on_the_results": {"notes": ["Sound, from the elastic constants by VASP's optB88-vdW: in a polycrystal 6.63 km/s lengthwise and 3.56 in shear, from a bulk modulus of 181 GPa, a shear modulus of 85.1 GPa and a density of 6.71 g/cm³. Its acoustic impedance is 44.4 MRayl.", "The three waves' speeds in km/s are 5.71, 5.27 and 3.61 along a; 7.56, 3.61 and 3.61 along c. Over all directions they range from 2.17 to 7.56.", "Debye temperature: 497 K, from a mean speed of 3.87 km/s, which is over the single crystal's directions and weights the slowest waves most.", "Cahill's model gives 1.18 W/(m K) at 300 K for the conductivity that its lattice would have as a glass, which is roughly the least that it could have.", "Slack's formula gives 15 W/(m K) at 300 K, for 6 atoms in the primitive cell and a Grüneisen parameter of 1.75, which is only guessed from Poisson's ratio, 0.30. No scattering of phonons was calculated."]}, "run_times": {"this_calculation": ["The learned potential PET-OMat, finite-difference Hessian to precondition DFT's relaxation, 4 runs (6 atoms): 8 to 9 s each on 4 vCPUs (AMD EPYC), summing to 35 s.", "VASP, optB88-vdW relaxation in a fixed cell for the elastic constants, 4 runs (6 atoms, 648 k-points): from 78 s (2 steps) to 6.2 min (5 steps) on 16 vCPUs (AMD EPYC), summing to 14 min.", "Together these used 3.7 vCPU-hours."]}}